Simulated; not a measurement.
{"formula": "Eu2PdH4", "space_group": "Pnma", "property": "relaxed structure and formation energy", "method": {"name": "r²SCAN", "program": "dft", "known_error": "On compounds other than oxides and halides in our tests, it missed measured formation enthalpies by 0.06 eV per atom and volumes by 1.6% on average. Its competing phases and elements may have used one too. Put on one zero, their energies agreed within 0.13 meV per atom in nine of ten, but about one magnetic run in fifty ended in another state."}, "notes": ["A learned potential took the relaxation's first steps, and DFT finished it. No distortion of lower symmetry was looked for, except any that an order of spins or orbitals brings, so the crystal may be unstable against one.", "The hull is built from a list of measured and predicted phases of these elements, in the same method. Most of those were relaxed by a learned potential and then loosely by DFT, which in a few left the potential's cell as it was.", "In our tests the cohesive energies of 22 transition metals missed by 0.4 eV per atom on average, and a compound carries its elements' errors in proportion.", "The formation energy leaves out zero-point energy, which matters with so much hydrogen.", "A label such as Eu1 counts that element's sites, in the structure's order.", "Our list of phases has no other structure of this formula, so none was compared.", "r²SCAN can make the volume of a compound of divalent Eu 5% too small.", "r²SCAN can choose the wrong magnetic order, or give one to a crystal that really has none."], "structure": {"cell": {"a": 7.444, "b": 5.382, "c": 9.489}, "sites": [["Eu", "4c", 0.0093, 0.25, 0.1692], ["Eu", "4c", 0.3505, 0.25, 0.9092], ["Pd", "4c", 0.2612, 0.25, 0.5853], ["H", "4c", 0.173, 0.25, 0.4071], ["H", "4c", 0.4989, 0.25, 0.6024], ["H", "8d", 0.1758, 0.5257, 0.6571]], "relaxed_in": "r²SCAN", "before_relaxation": {"source": "a measured one, of the deuterated compound, from the Crystallography Open Database", "space_group": "Pnma", "cell": {"a": 7.495, "b": 5.433, "c": 9.579}, "sites": [["Eu", "4c", 0.0099, 0.25, 0.1703], ["Eu", "4c", 0.3487, 0.25, 0.9082], ["Pd", "4c", 0.2613, 0.25, 0.5848], ["H", "4c", 0.18, 0.25, 0.405], ["H", "4c", 0.489, 0.25, 0.604], ["H", "8d", 0.176, 0.502, 0.659]]}}, "values": {"formation_energy_eV_per_atom": -0.633, "energy_above_hull_meV_per_atom": 26, "cohesive_energy_eV_per_atom": 3.18, "band_gap_eV": 0.47, "gap_is_direct": false, "least_direct_gap_eV": 0.57, "density_g_per_cm3": 7.24, "volume_Å3_per_atom": 13.58, "magnetic_order": "ferromagnetic", "kind_of_order_is_decided_in_this_method": true, "net_moment_μB_per_formula_unit": 14.0, "dimensions_of_bonding": 3, "is_polar": false, "nearest_neighbours_Å": {"Pd–H": 1.75, "Eu–H": 2.46}, "neighbours": {"Eu1": "9 H at 2.46 to 2.77 Å, 3 Pd (1 at 3.04 and 2 at 3.29 Å) and 3 Eu (1 at 3.54 and 2 at 3.68 Å)", "Eu2": "11 H at 2.62 to 3.11 Å, 4 Pd (1 at 3.06, 1 at 3.14 and 2 at 3.28 Å) and 3 Eu (1 at 3.54 and 2 at 3.68 Å)", "Pd": "4 H (2 at 1.75, 1 at 1.78 and 1 at 1.81 Å) and 7 Eu at 3.04 to 3.29 Å [PdH₄ tetrahedron, angles 103 to 116°]", "H1": "1 Pd at 1.81 Å and 5 Eu at 2.57 to 2.97 Å", "H2": "1 Pd at 1.78 Å and 5 Eu (4 at 2.58 to 2.77 and 1 at 3.11 Å)", "H3": "1 Pd at 1.75 Å and 5 Eu at 2.46 to 3.10 Å"}, "lowest_mixture_of_other_formulas": [{"formula": "EuH2", "space_group": "Pnma", "share_of_atoms": 0.429, "formation_energy_eV_per_atom": -0.683, "structure_is_from": "the Materials Project"}, {"formula": "Eu2PdH6", "space_group": "I4/mmm", "share_of_atoms": 0.429, "formation_energy_eV_per_atom": -0.605, "structure_is_by_analogy": true}, {"formula": "EuPd2", "space_group": "Fd-3m", "share_of_atoms": 0.143, "formation_energy_eV_per_atom": -0.749, "structure_is_from": "the Materials Project"}], "energy_above_that_mixture_meV_per_atom": 26}, "measured": ["Measured at an unlisted temperature: a = 7.495 Å, b = 5.433 Å and c = 9.579 Å (Kohlmann et al., Inorganic Chemistry 40, 2608, 2001; COD 4343723). That crystal had deuterium in place of hydrogen. The relaxed volume is 2.5% smaller. In the measured cell, the relaxed fractional coordinates put every atom but H within 0.02 Å of its measured place, and every H within 0.13 Å.", "Measured: volume 13.93 Å³/atom (diffraction)."], "notes_on_the_results": {"notes": ["Through its 9 H, Eu1 shares faces with 8 Eu, edges with 2 Eu and 3 Pd, and corners with 6 Eu and 3 Pd. Through its 11 H, Eu2 shares faces with 10 Eu and 2 Pd, edges with 2 Pd, and corners with 10 Eu and 1 Pd. Through its 4 H, Pd shares faces with 2 Eu, edges with 5 Eu, and corners with 4 Eu.", "The formation energy is relative to distorted bcc Eu (antiferromagnetic in r²SCAN), fcc Pd (ferromagnetic in r²SCAN, unlike the real metal; the moments lower that metal by about 10 meV per Pd atom) and H₂ molecules.", "The relaxed crystal is itself among the listed phases, one from the Materials Project, and the Materials Project or the COD lists a sample in its space group.", "The band gap is indirect, from a point near k = (0, 0.18, 0) to the zone-boundary point k = (0, 0.5, 0.5). Both edges of the gap belong to the majority spin. The least direct gap within one spin lies at a point near k = (0, 0.38, 0). r²SCAN puts europium's filled 4f states too high, so the real gap may be much wider than r²SCAN's. Here k is in the reciprocal axes of the conventional cell."]}, "run_times": {"relaxation_and_ground_state": ["The learned potential PET-OMat, first guess at the structure, which DFT may not use (28 atoms): 9 s on 4 vCPUs (AMD EPYC).", "r²SCAN single point, 21 runs (spin-polarised): from 7 s (28 atoms, 48 k-points, light settings) to 49 s (56 atoms, 54 k-points) on 16 vCPUs (AMD EPYC), summing to 8.4 min.", "r²SCAN relaxation (28 atoms, 48 k-points, spin-polarised, 6 steps): 24 s on 16 vCPUs (AMD EPYC).", "r²SCAN single point with band energies, 3 runs (28 atoms, 108 k-points, spin-polarised): from 26 s (bands at 14 k-points) to 41 s (bands at 89 k-points) on 16 vCPUs (AMD EPYC), summing to 1.7 min.", "Together these used 2.8 vCPU-hours."]}}